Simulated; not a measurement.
{"formula": "Ca2HfRuO6", "space_group": "P2_1/c", "property": "orbital make-up of the electronic states", "method": {"name": "r²SCAN, with Löwdin's projections of the states", "program": "our DFT code", "known_error": "In our tests on 61 crystals, our DFT code and VASP agreed within 0.05 eV on a centre and 1 point on a share nine times in ten, but another choice of orbitals often changes a share by 10 to 60% of itself, and typically moves a centre by 0.1 eV, or by 0.3 for an early metal's d and 0.7 for a metal's p."}, "notes": ["Our DFT code projects the states on free atoms' orbitals, made orthogonal by Löwdin's method, and our own script averages over energy, so counts and shares are approximate.", "A shell's centre is the mean energy of the middle 80% of its filled states, over all its element's atoms, and its marks are the means around their 10% and 90% points. Its count includes its share of the bonds, so a formally empty shell has one too.", "What a shell has below the lowest energy that is counted, as in the 2s bands of N, O and F, is left out, so its count can be short.", "Energies are from the Fermi level, and states are counted down to −12 eV. A shell may have gaps between its marks, so its centre is a mean and needn't be a level. Weight in a distant band can pull a mark far out, and the centre too.", "Densities of states are of both spins, and are converged to about 5%, except beside narrow peaks and in dips. Those at the Fermi level are averaged over about 0.1 eV, so beside a steep edge they take in its tail.", "The rest of the states lies in shells that aren't named, such as most elements' outer s, or in no orbital, as between the atoms. Most metals' empty p shells aren't projected on, so their neighbours' counts and shares take in part of that weight.", "The empty d shell of Ca is projected on for the shares, and not for the counts.", "The d shell of Ca is wide enough to take in part of the neighbours' states, so its weight at the Fermi level can be too high.", "These states are calculated without spin–orbit coupling, which would split Hf 5d.", "The remaining notes are on the crystal's structure and ground state.", "Without a U, r²SCAN can turn an insulating oxide or halide with moments into a metal.", "The magnetic orders were compared without spin–orbit coupling, which is strong on Ru, and can change which is lowest.", "r²SCAN can give a metal moments that are too large, or that the real one lacks, and can choose the wrong order."], "caution": "The crystal's structure or ground state is in some doubt; see the notes after the results.", "structure": {"cell": {"a": 5.472, "b": 5.635, "c": 9.457, "beta": 124.37}, "sites": [["Ca", "4e", 0.2677, 0.0548, 0.7526], ["Hf", "2a", 0, 0, 0], ["Ru", "2d", 0.5, 0, 0.5], ["O", "4e", 0.1596, 0.028, 0.2561], ["O", "4e", 0.2546, 0.6994, 0.0482], ["O", "4e", 0.3518, 0.2058, 0.0501]], "relaxed_in": "r²SCAN", "starting_structure": "a calculated one from the Alexandria database"}, "values": {"filled_shells": {"Hf 5d": {"electrons_per_atom": 1.8, "centre_eV": -5.05, "lower_mark_eV": -6.7, "upper_mark_eV": -2.8}, "Ru 4d": {"electrons_per_atom": 5.9, "centre_eV": -4.06, "lower_mark_eV": -6.8, "upper_mark_eV": -0.4}, "O 2p": {"electrons_per_atom": 5.1, "centre_eV": -4.18, "lower_mark_eV": -6.4, "upper_mark_eV": -2.4}}, "states_at_the_fermi_level_per_eV_per_atom": null, "mean_states_per_eV_per_atom_in_ranges_from_the_fermi_level": {"−1.5 to 0 eV": 0.22, "−0.3 to 0 eV": 0.26, "0 to 0.3 eV": 0.049, "0 to 1.5 eV": 0.13}, "shares_at_the_fermi_level_percent": {"Ru 4d": 65, "O 2p": 28, "Hf 5d": 3, "Ca 3d": 2, "the rest": 2}, "states_at_the_fermi_level_per_eV_per_atom_of_its_element": null}, "ground_state": {"method": "r²SCAN", "program": "our DFT code", "energy_above_hull_meV_per_atom": 25, "magnetic_order": "ferromagnetic"}, "notes_on_the_results": {"notes": ["No value is given for the states at the Fermi level, since the states vary too steeply with energy there for an average to describe them.", "Within 1.5 eV of the Fermi level the density of states, per eV and atom and averaged over about 0.1 eV, is highest (0.56) at +0.50 eV. It stays above half of that from +0.38 to +0.72 eV. Within 1.5 eV of the Fermi level it is lowest (0.000) at +1.30 eV.", "The remaining notes are on the crystal's structure and ground state.", "The gap depends on the magnetic order: on the k-points of the final runs in r²SCAN, an order with opposed spins at +8.0 meV per Ru has a gap of about 0.3 eV, where the given order has none."]}, "run_times": {"this_property": ["Our DFT code, r²SCAN single point with density of states, 2 runs (20 atoms, 245 k-points, 1,296-point k-mesh for the density of states, spin-polarised): 2.3 to 2.5 min each on 16 vCPUs (AMD EPYC).", "Of these, the runs added for the analysis of the shells (methods run: r²SCAN) used 36 vCPU-minutes.", "Of these, the runs added for the analysis of the Fermi level (methods run: r²SCAN) used 39 vCPU-minutes.", "A calculation may also rest on runs that weren't added for it."]}}